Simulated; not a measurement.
{"formula": "LaBiCu2O2S2", "space_group": "P4mm", "property": "point defect", "of": {"defect": "La vacancy"}, "method": {"name": "HSE06 supercell at one k-point, with the atoms held where r²SCAN left them after a search in PBEsol, and corrected for its size", "program": "VASP 6.6.1, with our DFT code for the band gap and the permittivities, and pydefect 0.10.1 for the correction"}, "notes": ["Charges from +1 to −3 were calculated, in a supercell of 64 atoms whose images lie 11.1 Å apart. There, at one mean-value k-point, away from Γ, VASP relaxed 24 defect structures with PBEsol, and then, with r²SCAN, the best at each charge that the defect held. A relaxation stops, often at its first step in the second functional, once it is predicted to gain under 4 meV more in the first or 8 meV in the second, and that gain is counted. One that runs out of steps may have up to 50 meV left. The size correction (after Kumagai and Oba) uses a static permittivity of 22 to 44 by axis.", "At a charge of −1 or above, the vacancy's holes can bond the anions around it in many ways. So further starting structures brought those anions together, or moved one towards the empty site. The most promising new structures, if any, were also relaxed in r²SCAN, and count where it finds them clearly lower. A still lower one isn't ruled out.", "The remaining notes are on the crystal's structure and ground state.", "r²SCAN binds monovalent Cu in oxides too weakly against divalent Cu and the metal, by about 0.1 eV for each Cu atom in our test against measurement. So it makes Cu₂O unstable against CuO and Cu, though the real one is stable.", "The ground state's two gaps alone don't show whether spin–orbit coupling has inverted the bands.", "r²SCAN puts Cu's and Ag's filled d levels too high, so such a compound's gap is typically 0.6 to 1.1 eV too narrow, and can close.", "With spin–orbit coupling a gap in r²SCAN is usually too narrow, unless the bands are inverted, so it needn't be nearer the real one than the gap without."], "caution": "Some of these results are doubtful; see the notes after them.", "structure": {"cell": {"a": 3.924, "c": 8.579}, "sites": [["La", "1a", 0, 0, 0], ["Bi", "1b", 0.5, 0.5, 0.2965], ["Cu", "2c", 0.5, 0, 0.6567], ["O", "2c", 0.5, 0, 0.1614], ["S", "1a", 0, 0, 0.5071], ["S", "1b", 0.5, 0.5, 0.8286]], "relaxed_in": "r²SCAN", "starting_structure": "a calculated one from the Open Quantum Materials Database"}, "values": {"host_band_gap_eV": 1.42, "stable_charges": null, "transition_levels": [{"charges": "0/-1", "above_valence_band_eV": null, "below_conduction_band_eV": null}, {"charges": "-1/-2", "above_valence_band_eV": null, "below_conduction_band_eV": null}, {"charges": "-2/-3", "above_valence_band_eV": null, "below_conduction_band_eV": null}]}, "ground_state": {"method": "r²SCAN", "program": "our DFT code", "energy_above_hull_meV_per_atom": 2, "magnetic_order": "none"}, "notes_on_the_results": {"notes": ["VASP then ran HSE06 on two of the defect's structures and on the perfect cell, with the atoms held. Those are the states that were stable in r²SCAN or might become so, and the hybrid hasn't tested any other charge. The valence-band top is the perfect cell's highest level, moved by r²SCAN's step from its k-point to the true top, and the gap of 1.4 eV is HSE06's by our DFT code. These values leave out spin–orbit coupling, which narrows the ground state's gap by 0.22 eV.", "As the Fermi level rises through the gap, the defect's charge seems to go from 0 to −1, then −2, then −3. (0/−1) isn't settled: at a charge of 0, a further hole may well be held like the one before it, but this method can't show by how much. (−1/−2) isn't settled: at a charge of −1, a further hole may well be held like the one before it, but this method can't show by how much. (−2/−3) isn't settled: at a charge of −2, no state was found that holds its hole, but with a calculated band mass of 2.1 free-electron masses that would be bound too tightly for a hydrogen-like model. It isn't known whether the defect can turn positive.", "Counting from the valence-band top, the study from r²SCAN's energies, in the same gap, has (0/−1) not settled; (−1/−2) not settled; (−2/−3) not settled. Not all of that study's levels are settled.", "At a charge of −3, its 4 nearest O (at first 2.40 Å away) move about 0.15 Å outwards.", "In HSE06 some of the charge is in a band at a charge of −2, so that state is left out.", "These further numbers aren't settled. A state at a charge of −2 isn't counted, since some of the charge is in a band. If it is counted, then by HSE06's own states, at −2 and −3, (−2/−3) lies 0.27 eV above the valence-band top. The energy of so spread a hole depends on the cell. At its one k-point, the perfect crystal's highest filled level lies 0.06 eV below the valence-band top, and the hole gains up to 0.12 eV by exchange with itself."], "on_the_method": {"known_error": "This sort of defect wasn't checked systematically, but donors' levels deeper than 0.1 eV were 0.3 eV from measured ones on average, and anion vacancies' 0.5 eV."}}, "run_times": {"this_property": ["Our DFT code, r²SCAN single point, 2 runs (8 atoms): 11 s (64 k-points) and 16 s (294 k-points) on 4 vCPUs (Intel Xeon).", "Our DFT code, HSE06 single point (8 atoms, 128 k-points): 41 s on 16 vCPUs (Intel Xeon).", "Our DFT code, r²SCAN single point with band energies (8 atoms, 128 k-points, bands at 4 k-points): 11 s on 4 vCPUs (Intel Xeon).", "Our DFT code, r²SCAN DFPT Γ-point phonons, permittivity and Born charges with their ground state (8 atoms, 294 k-points, further k-points of its own for the field's response): 53 s on 16 vCPUs (AMD EPYC).", "pydefect, finite-size charge corrections, 27 runs: 2 to 5 s each on 4 vCPUs, summing to 67 s.", "Its runs, timed or not, include those on the perfect crystal, and the semilocal search for the defect's structures."]}}